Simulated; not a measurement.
{"formula": "PuNi", "space_group": "Cmcm", "property": "Bader charges", "method": {"name": "r²SCAN, with Bader's analysis of the density", "program": "our DFT code", "known_error": "In our tests on over 100 crystals, our DFT code's and VASP's mean charges of an element differed by 0.01 e in the median, and by about 0.3 e at most, in perchlorates, where our DFT code's match a calculation with all the electrons."}, "notes": ["A Bader charge is not an oxidation state: in a salt it's usually smaller, and in an alloy it also counts how the atoms share the space.", "Our own script averages the atoms' charges, and gives any maximum of the density on a bond between two like atoms of a non-metal or metalloid to those atoms.", "Electrons between the atoms, as in an electride, count as an atom's unless the density has a maximum there.", "The values leave out spin–orbit coupling.", "The remaining notes are on the crystal's structure and ground state.", "A partly filled 5f shell has several states in r²SCAN, and a calculation can end in one that is up to 0.1 eV per atom above the lowest, with another gap and another ranking of the magnetic orders. In our tests, r²SCAN's volumes for metals with moments on plutonium ran from 6% too small to 10% too large.", "The ground state's moments on plutonium are the spins alone, without the orbital moments that spin–orbit coupling brings. The real moments on plutonium, and their order, may be quite different, and in many such metals they vanish.", "DFT can miss strong correlation in the 5f bands of plutonium, so the real states at the Fermi level may be quite different.", "r²SCAN can give a metal moments that are too large, or that the real one lacks, and can choose the wrong order."], "values": {"mean_charges_e": {"Pu": 0.91, "Ni": -0.91}, "mean_basin_volumes_Å3": {"Pu": 22.5, "Ni": 16.8}}, "structure": {"cell": {"a": 3.66, "b": 11.001, "c": 3.897}, "sites": [["Pu", "4c", 0, 0.1458, 0.25], ["Ni", "4c", 0, 0.4326, 0.25]], "relaxed_in": "r²SCAN", "starting_structure": "a calculated one from the Materials Project"}, "ground_state": {"method": "r²SCAN", "program": "our DFT code", "energy_above_hull_meV_per_atom": 29, "magnetic_order": "ferromagnetic"}, "run_times": {"this_property": ["Our DFT code, r²SCAN single point with Bader charges (4 atoms, 2,700 k-points, spin-polarised): 76 s on 16 vCPUs (AMD EPYC)."]}}